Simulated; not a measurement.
{"formula": "Ti3Pd4Au2", "space_group": "P-1", "property": "Bader charges", "method": {"name": "r²SCAN, with Bader's analysis of the density", "program": "our DFT code", "known_error": "In our tests on over 100 crystals, our DFT code's and VASP's mean charges of an element differed by 0.01 e in the median, and by about 0.3 e at most, in perchlorates, where our DFT code's match a calculation with all the electrons."}, "notes": ["Sites are numbered by element in the order of the structure's list, and are given only where an element's atoms differ by 0.05 e or more.", "A Bader charge is not an oxidation state: in a salt it's usually smaller, and in an alloy it also counts how the atoms share the space.", "Our own script averages the atoms' charges, and gives any maximum of the density on a bond between two like atoms of a non-metal or metalloid to those atoms.", "Electrons between the atoms, as in an electride, count as an atom's unless the density has a maximum there.", "The values leave out spin–orbit coupling."], "caution": "The crystal's structure or ground state is in some doubt; see the notes after the results.", "structure": {"cell": {"a": 4.826, "b": 7.64, "c": 8.166, "alpha": 71.98, "beta": 83.33, "gamma": 79.77}, "sites": [["Ti", "2i", 0.071, 0.2073, 0.4499], ["Ti", "2i", 0.2792, 0.1378, 0.8721], ["Ti", "2i", 0.3965, 0.5404, 0.779], ["Pd", "2i", 0.056, 0.5731, 0.3296], ["Pd", "2i", 0.1757, 0.3579, 0.1042], ["Pd", "2i", 0.3921, 0.9116, 0.6594], ["Pd", "2i", 0.4979, 0.3132, 0.5588], ["Au", "2i", 0.1617, 0.9779, 0.2306], ["Au", "2i", 0.2724, 0.7519, 0.0069]], "relaxed_in": "r²SCAN", "starting_structure": "a calculated one from the Alexandria database"}, "values": {"mean_charges_e": {"Ti": 1.52, "Pd": -0.7, "Au": -0.88}, "charges_of_unlike_sites_e": {"Pd1": -0.72, "Pd2": -0.65, "Pd3": -0.67, "Pd4": -0.76}, "mean_basin_volumes_Å3": {"Ti": 10.0, "Pd": 17.7, "Au": 20.0}}, "ground_state": {"method": "r²SCAN", "program": "our DFT code", "energy_above_hull_meV_per_atom": 58, "magnetic_order": "antiferromagnetic", "kind_of_order_is_decided_in_this_method": false}, "notes_on_the_results": {"notes": ["The remaining notes are on the crystal's structure and ground state.", "The magnetic order is undecided, since the lowest states are too close to rank with confidence. DFT often gives a metal weak moments that the real one lacks, so this one's may not be real."]}, "run_times": {"this_property": ["Our DFT code, r²SCAN single point with Bader charges (36 atoms, 180 k-points, spin-polarised): 11 min on 16 vCPUs (Intel Xeon)."]}}